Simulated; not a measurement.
{"formula": "MgAl2Se4", "space_group": "P-42m", "property": "refractive index and optical absorption", "method": {"name": "r²SCAN+rVV10 by independent particles, moved to HSE06's gap, without excitons, local fields, phonons or spin–orbit coupling", "program": "dft", "known_error": "In our tests on 54 crystals with direct gaps over 1.2 eV, it missed the refractive index measured below the gap by 3% on average, while Abbe numbers were about a quarter too high, and absorption near the edge was often only half the measured."}, "notes": ["The onsets share the error of HSE06's gap. In our tests on 150 semiconductors to which it gave 1 to 4 eV, HSE06 missed the measured gap by 0.3 eV on average, and was up to about 1 eV too narrow in ionic ones.", "The remaining notes are on the crystal's structure and ground state.", "The gap in r²SCAN+rVV10 is typically 20 to 30% too narrow, by our tests."], "caution": "The crystal's structure or ground state is in some doubt; see the notes after the results.", "structure": {"cell": {"a": 5.445, "c": 5.884}, "sites": [["Mg", "1a", 0, 0, 0], ["Al", "2f", 0.5, 0, 0.5], ["Se", "4n", 0.2681, 0.2681, 0.2553]], "relaxed_in": "r²SCAN+rVV10", "starting_structure": "a calculated one from the Alexandria database"}, "values": {"refractive_index_at_long_wavelengths": 2.27, "electronic_permittivity": 5.15, "refractive_index_at_589_nm": 2.37, "refractive_index_at_589_nm_by_polarisation": {"across c": 2.38, "along c": 2.36}, "birefringence_at_long_wavelengths": 0.014, "birefringence_at_589_nm": 0.021, "abbe_number": 18, "onset_of_direct_absorption_at_1_per_μm_eV": 3.32, "onset_above_band_gap_eV": 0.19, "onset_of_direct_absorption_at_10_per_μm_eV": 4.56, "direct_absorption_at_589_nm_per_μm": 0, "efficiency_of_an_ideal_solar_cell_0.5_μm_thick_by_direct_absorption_percent": 1.9}, "ground_state": {"method": "r²SCAN+rVV10", "program": "dft", "energy_above_hull_meV_per_atom": 18, "magnetic_order": "none"}, "notes_on_the_results": {"notes": ["Every transition is moved up by 0.41 eV, which makes the least direct gap 3.25 eV, as in HSE06. The band gap in HSE06 is 3.13 eV, and without phonons nothing is absorbed between the two.", "The transition across r²SCAN+rVV10's least direct gap, at Γ, is allowed: its Kane energy 2|p|²/m is 4.02 eV, as a mean over polarisations (6.0 across c and 0.00 along c). That is summed over the 2 transitions within about 0.03 eV of the lowest.", "Some polarisation reaches 1 per μm at 3.29 eV, and at 3.59 eV all of them do, a spread of 0.30 eV. By axis, it is first reached at 3.29 eV across c and 3.59 eV along c.", "Up to 10 eV, the mean ε₂, smoothed by 0.1 eV, has a peak of 12 at 6.7 eV.", "Sunlight (AM1.5G) offers 1.2 mA/cm² above the band gap of 3.13 eV, of which a film 500 nm thick on a mirror, with no reflection at its front, absorbs 0.7 by direct transitions. With only the radiative loss of a perfect absorber with that gap, a film's efficiency would be 1.9%.", "The remaining notes are on the crystal's structure and ground state.", "The crystal lies 18 meV per atom above another structure of this formula, one built by analogy with a form of ZnAl₂Se₄, in space group I-4."]}, "run_times": {"this_property": ["HSE06 single point with band energies (7 atoms, 54 k-points, bands at 3 k-points): 13 s on 16 vCPUs (AMD EPYC).", "r²SCAN+rVV10 single point with independent-particle optics (7 atoms, 5×5×5 k-mesh, 73 bands, k·p interpolation between the k-points): 28 s on 4 vCPUs (AMD EPYC).", "r²SCAN+rVV10 single point with independent-particle optics (7 atoms, 5×5×5 k-mesh, 1 k-point for the optics, 15 empty bands): 12 s on 4 vCPUs (AMD EPYC).", "Together these used 6.1 vCPU-minutes."]}}